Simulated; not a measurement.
{"formula": "Ca2Mn(PO4)2·2H2O", "space_group": "P-1", "property": "phonon spectrum", "method": {"name": "harmonic phonons by finite displacements in r²SCAN+U", "program": "The DFT code for the forces and phonopy 4.13 for the interpolation, with our own scripts for the force constants and sums", "known_error": "In our tests of r²SCAN on magnetic insulators, mostly with a U, the highest optical frequency at Γ, without any longitudinal shift, was typically 1% from the measured one and at worst 35% (17 crystals), and the entropy, which lacks the spins' part, up to 22% too low (4)."}, "notes": ["The force constants are from frozen waves at 8 distinct wavevectors, on a superlattice that is at least 11 Å across.", "The LO–TO splitting is from Born charges and ε∞ found by perturbation theory with PBEsol+U, on the crystal as relaxed in PBEsol+U, with a U of 3.9 eV on Mn, so the longitudinal modes and the highest frequency are less sure than the rest.", "The optical frequencies at Γ are without the shift of the longitudinal modes.", "The sums over the modes are given whether or not the crystal survives to each temperature, and leave out anharmonicity, thermal expansion and the spins' part.", "An instability between the calculated wavevectors could be missed, as could a weak one to a uniform strain.", "The Debye temperature is that of a Debye spectrum with the same mean frequency, and can lie far from the usual one, which rests on the sound waves.", "The dispersion's lines are in the reciprocal axes of the conventional cell, and run from Γ up to the wave that doubles the primitive cell. A point with * is interpolated, which is least sure for the lowest branches, and can make a real mode imaginary. At ζ = 0 the longitudinal modes have their shift for that direction.", "Wavevectors q are in the reciprocal axes of the conventional cell.", "The remaining notes are on the crystal's structure and ground state.", "In our tests on oxides of divalent Mn or Ni, the gap in r²SCAN with a U was mostly too narrow, by up to 1.8 eV.", "r²SCAN+U can choose the wrong magnetic order, or give one to a crystal that really has none."], "values": {"has_imaginary_modes": false, "highest_frequency_cm-1": 3300, "optical_frequencies_at_gamma_cm-1": [106, 108, 147, 147, 168, 178, 185, 193, 203, 205, 222, 227, 230, 238, 241, 249, 255, 259, 281, 290, 312, 312, 371, 378, 422, 436, 438, 479, 535, 548, 555, 578, 579, 597, 787, 799, 836, 838, 910, 926, 941, 961, 972, 981, 987, 1024, 1085, 1103, 1676, 1684, 3045, 3068, 3244, 3244], "highest_longitudinal_frequency_at_gamma_cm-1": 3300, "frequencies_at_zone_boundary_cm-1": {"q = (0, 0, 1/2)": [62, 73, 90, 116, 121, 140, 151, 155, 173, 190, 204, 214, 217, 221, 229, 235, 241, 241, 251, 261, 272, 272, 279, 316, 319, 363, 403, 430, 432, 451, 453, 545, 547, 566, 579, 589, 602, 785, 800, 836, 841, 913, 925, 947, 963, 971, 991, 1019, 1032, 1098, 1116, 1675, 1694, 3044, 3125, 3244, 3247], "q = (0, 1/2, 1/2)": [80, 121, 126, 129, 136, 146, 155, 164, 170, 177, 180, 195, 206, 210, 211, 237, 243, 250, 253, 259, 259, 274, 292, 318, 324, 373, 380, 415, 436, 446, 462, 540, 556, 560, 574, 592, 608, 784, 805, 833, 861, 910, 934, 947, 954, 966, 989, 1011, 1029, 1098, 1144, 1677, 1682, 3051, 3077, 3255, 3258], "q = (0, 1/2, 0)": [87, 93, 101, 108, 129, 151, 152, 155, 167, 179, 195, 197, 200, 213, 222, 227, 235, 243, 251, 251, 283, 283, 296, 318, 328, 349, 398, 428, 436, 450, 455, 549, 550, 562, 581, 598, 601, 787, 802, 842, 854, 913, 931, 951, 957, 971, 984, 1011, 1023, 1115, 1128, 1678, 1680, 3049, 3064, 3248, 3271], "q = (1/2, 1/2, 1/2)": [94, 115, 131, 142, 143, 151, 154, 162, 170, 182, 189, 199, 203, 211, 236, 243, 250, 252, 256, 258, 263, 285, 295, 307, 318, 364, 372, 428, 438, 456, 464, 542, 547, 557, 579, 587, 593, 795, 800, 837, 847, 908, 927, 948, 972, 985, 991, 1016, 1034, 1102, 1112, 1676, 1684, 3054, 3061, 3242, 3254], "q = (1/2, 0, 0)": [98, 104, 118, 129, 142, 152, 157, 173, 176, 191, 199, 201, 219, 221, 229, 234, 234, 246, 249, 259, 266, 270, 285, 311, 313, 373, 378, 428, 433, 450, 451, 546, 558, 563, 580, 590, 595, 796, 797, 834, 841, 903, 922, 952, 974, 987, 999, 1005, 1058, 1090, 1100, 1678, 1682, 3052, 3076, 3247, 3273], "q = (1/2, 0, 1/2)": [101, 122, 126, 129, 135, 158, 159, 172, 180, 191, 200, 206, 210, 213, 222, 226, 245, 248, 258, 259, 263, 280, 288, 309, 321, 343, 397, 419, 429, 448, 456, 540, 566, 568, 577, 579, 603, 793, 801, 835, 837, 912, 923, 945, 977, 992, 994, 997, 1051, 1082, 1112, 1677, 1681, 3049, 3072, 3244, 3269], "q = (1/2, 1/2, 0)": [102, 106, 109, 112, 119, 135, 161, 164, 176, 185, 203, 208, 219, 221, 223, 233, 243, 247, 260, 264, 270, 285, 288, 305, 309, 372, 397, 416, 437, 455, 479, 539, 547, 553, 573, 587, 593, 797, 800, 829, 857, 904, 921, 950, 961, 996, 998, 1011, 1025, 1097, 1133, 1675, 1685, 3054, 3061, 3239, 3258]}, "dispersion_cm-1": {"(ζ, 0, 0)": {"ζ = 0": [0, 0, 0, 106, 108, 147, 147, 170, 178, 185, 193, 203, 206, 222, 227, 235, 238, 241, 250, 255, 280, 290, 311, 312, 341, 371, 378, 422, 436, 438, 480, 548, 548, 558, 578, 584, 597, 799, 801, 837, 838, 910, 926, 945, 972, 978, 987, 1024, 1048, 1085, 1103, 1676, 1684, 3045, 3094, 3244, 3278], "ζ = 1/4*": [54, 68, 111, 120, 128, 138, 157, 167, 180, 186, 188, 209, 212, 223, 225, 228, 235, 247, 250, 261, 269, 279, 305, 312, 324, 371, 378, 427, 431, 446, 467, 548, 552, 560, 580, 586, 598, 798, 799, 835, 840, 906, 924, 949, 975, 981, 992, 1014, 1054, 1088, 1102, 1676, 1684, 3048, 3086, 3245, 3275], "ζ = 1/2": [98, 104, 118, 129, 142, 152, 157, 173, 176, 191, 199, 201, 219, 221, 229, 234, 234, 246, 249, 259, 266, 270, 285, 311, 313, 373, 378, 428, 433, 450, 451, 546, 558, 563, 580, 590, 595, 796, 797, 834, 841, 903, 922, 952, 974, 987, 999, 1005, 1058, 1090, 1100, 1678, 1682, 3052, 3076, 3247, 3273]}, "(0, ζ, 0)": {"ζ = 0": [0, 0, 0, 106, 109, 147, 147, 176, 178, 185, 197, 203, 205, 222, 227, 232, 238, 241, 255, 258, 277, 282, 290, 312, 346, 371, 379, 422, 436, 438, 480, 548, 553, 558, 578, 595, 597, 787, 799, 838, 859, 914, 926, 942, 967, 972, 987, 998, 1024, 1103, 1135, 1676, 1684, 3045, 3075, 3244, 3281], "ζ = 1/4*": [49, 57, 96, 106, 112, 141, 155, 160, 170, 179, 194, 196, 211, 223, 227, 228, 239, 242, 249, 262, 276, 282, 291, 314, 339, 356, 391, 428, 433, 445, 468, 550, 550, 559, 580, 596, 599, 787, 801, 840, 856, 913, 929, 945, 960, 978, 980, 1006, 1023, 1107, 1132, 1676, 1682, 3047, 3070, 3245, 3277], "ζ = 1/2": [87, 93, 101, 108, 129, 151, 152, 155, 167, 179, 195, 197, 200, 213, 222, 227, 235, 243, 251, 251, 283, 283, 296, 318, 328, 349, 398, 428, 436, 450, 455, 549, 550, 562, 581, 598, 601, 787, 802, 842, 854, 913, 931, 951, 957, 971, 984, 1011, 1023, 1115, 1128, 1678, 1680, 3049, 3064, 3248, 3271]}, "(0, 0, ζ)": {"ζ = 0": [0, 0, 0, 106, 109, 147, 156, 170, 178, 185, 199, 203, 216, 222, 227, 238, 241, 244, 252, 255, 280, 290, 305, 312, 321, 371, 380, 422, 436, 438, 480, 540, 548, 564, 578, 596, 597, 788, 799, 837, 838, 912, 926, 944, 966, 972, 987, 1021, 1024, 1103, 1110, 1676, 1694, 3045, 3134, 3244, 3248], "ζ = 1/4*": [40, 45, 86, 102, 116, 132, 149, 169, 174, 194, 201, 206, 218, 222, 232, 235, 242, 243, 247, 259, 276, 281, 292, 315, 320, 363, 395, 427, 432, 443, 469, 542, 547, 564, 578, 592, 601, 786, 800, 837, 840, 912, 925, 946, 964, 971, 989, 1019, 1029, 1099, 1114, 1675, 1694, 3044, 3130, 3244, 3247], "ζ = 1/2": [62, 73, 90, 116, 121, 140, 151, 155, 173, 190, 204, 214, 217, 221, 229, 235, 241, 241, 251, 261, 272, 272, 279, 316, 319, 363, 403, 430, 432, 451, 453, 545, 547, 566, 579, 589, 602, 785, 800, 836, 841, 913, 925, 947, 963, 971, 991, 1019, 1032, 1098, 1116, 1675, 1694, 3044, 3125, 3244, 3247]}}, "density_of_states": {"bin_width_cm-1": 200, "percent_of_modes": [20, 27, 17, 3, 15, 7, 0, 0, 4, 0, 0, 0, 0, 0, 0, 4, 4]}, "mean_frequency_cm-1": 707, "mean_frequency_by_element_cm-1": {"Ca": 211, "Mn": 180, "H": 1680, "P": 637, "O": 485}, "debye_temperature_of_the_mean_frequency_K": 1357, "widest_gap_cm-1": 1350, "branch_groups": [{"branches": 27, "range_cm-1": [0, 403], "kinetic_energy_percent": {"O": 58, "Ca": 22, "Mn": 11}}, {"branches": 4, "range_cm-1": [414, 481], "kinetic_energy_percent": {"O": 95}}, {"branches": 6, "range_cm-1": [535, 609], "kinetic_energy_percent": {"O": 77, "P": 21}}, {"branches": 2, "range_cm-1": [784, 805], "kinetic_energy_percent": {"H": 92}}, {"branches": 2, "range_cm-1": [829, 863], "kinetic_energy_percent": {"H": 88, "O": 10}}, {"branches": 2, "range_cm-1": [903, 934], "kinetic_energy_percent": {"O": 70, "H": 27}}, {"branches": 6, "range_cm-1": [941, 1064], "kinetic_energy_percent": {"O": 47, "P": 28, "H": 24}}, {"branches": 2, "range_cm-1": [1082, 1150], "kinetic_energy_percent": {"O": 55, "P": 42}}, {"branches": 2, "range_cm-1": [1675, 1694], "kinetic_energy_percent": {"H": 94}}, {"branches": 2, "range_cm-1": [3044, 3145], "kinetic_energy_percent": {"H": 93}}, {"branches": 2, "range_cm-1": [3238, 3300], "kinetic_energy_percent": {"H": 94}}], "zero_point_energy_meV_per_atom": 131.6, "vibrational_free_energy_meV_per_atom": {"50 K": 131, "100 K": 130, "200 K": 124, "298 K": 112, "600 K": 46, "1000 K": -88}, "vibrational_entropy_J_per_K_mol_atoms": {"50 K": 0.7, "100 K": 3.2, "200 K": 9.3, "298 K": 14.5, "600 K": 26.7, "1000 K": 37.4}, "isochoric_heat_capacity_J_per_K_mol_atoms": {"50 K": 1.8, "100 K": 6.0, "200 K": 11.5, "298 K": 14.8, "600 K": 19.7, "1000 K": 22.1}, "isochoric_specific_heat_at_298_K_J_per_g_K": 0.777, "mean_on_site_force_constant_N_per_m": {"Ca": 124, "Mn": 137, "H": 233, "P": 1007, "O": 363}, "rms_displacement_along_one_axis_at_298_K_Å": {"Ca": 0.086, "Mn": 0.09, "H": 0.149, "P": 0.072, "O": 0.094}, "rms_displacement_along_one_axis_at_0_K_Å": {"Ca": 0.049, "Mn": 0.046, "H": 0.127, "P": 0.041, "O": 0.059}, "rms_displacement_by_axis_at_298_K_Å": {"Ca": {"a": 0.085, "b": 0.081, "c": 0.091}, "Mn": {"a": 0.088, "b": 0.088, "c": 0.102}, "H": {"a": 0.149, "b": 0.163, "c": 0.142}, "P": {"a": 0.069, "b": 0.076, "c": 0.071}, "O": {"a": 0.093, "b": 0.096, "c": 0.093}}}, "structure": {"cell": {"a": 5.506, "b": 5.793, "c": 6.558, "alpha": 90.2, "beta": 102.48, "gamma": 108.78}, "sites": [["Ca", "2i", 0.3354, 0.602, 0.2327], ["Mn", "1a", 0, 0, 0], ["H", "2i", 0.0801, 0.282, 0.6569], ["H", "2i", 0.1901, 0.929, 0.4361], ["P", "2i", 0.3514, 0.7529, 0.7672], ["O", "2i", 0.0684, 0.8426, 0.302], ["O", "2i", 0.1207, 0.6922, 0.8814], ["O", "2i", 0.3033, 0.5434, 0.5997], ["O", "2i", 0.3851, 0.9967, 0.6721], ["O", "2i", 0.3974, 0.2472, 0.0686]], "relaxed_in": "r²SCAN+U (U = 1.7 eV on Mn)", "starting_structure": "a calculated one from the Materials Project"}, "ground_state": {"method": "r²SCAN+U", "program": "dft", "energy_above_hull_meV_per_atom": 0, "magnetic_order": "antiferromagnetic"}, "notes_on_the_results": {"notes": ["The zone's boundary is listed only where a wave doubles the cell. The softest mode there has 44% of its kinetic energy on O, 19% on Mn, 19% on Ca and 18% on P, and moves the atoms mostly along b. O moves furthest.", "The forces are those of its calculated antiferromagnetic order at 0 K."]}, "run_times": {"this_property": ["r²SCAN+U single point, 279 runs (spin-polarised): from 13 s (38 atoms, 32 k-points) to 38 s (76 atoms, 16 k-points) on 16 vCPUs (AMD EPYC), summing to 1.9 h.", "PBEsol+U single point, 2 runs (38 atoms, spin-polarised): 11 s (24 k-points) and 21 s (120 k-points) on 16 vCPUs (AMD EPYC).", "PBEsol+U relaxation (38 atoms, 24 k-points, spin-polarised, 7 steps): 18 s on 16 vCPUs (AMD EPYC).", "PBEsol+U single point with band energies, 2 runs (38 atoms, 120 k-points, spin-polarised): 48 s (bands at 45 k-points) and 56 s (bands at 107 k-points) on 16 vCPUs (AMD EPYC).", "PBEsol+U DFPT permittivity and Born charges with their ground state (38 atoms, 24 k-points, further k-points of its own for the field's response, spin-polarised): 51 s on 16 vCPUs (AMD EPYC).", "phonopy, phonon spectrum and thermal properties from given force constants (19 atoms): 33 s on 4 vCPUs (Intel Xeon).", "phonopy, phonon density of states from given force constants (19 atoms): 13 s on 4 vCPUs (Intel Xeon).", "phonopy, phonon dispersion from given force constants (19 atoms): 1 s on 4 vCPUs (Intel Xeon).", "Together these used 32 vCPU-hours."]}}